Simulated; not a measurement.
{"formula": "Y3Pt5Cu2", "space_group": "P4/mbm", "property": "Bader charges", "method": {"name": "r²SCAN, with Bader's analysis of the density", "program": "our DFT code", "known_error": "In our tests on over 100 crystals, our DFT code's and VASP's mean charges of an element differed by 0.01 e in the median, and by about 0.3 e at most, in perchlorates, where our DFT code's match a calculation with all the electrons."}, "notes": ["Sites are numbered by element in the order of the structure's list, and are given only where an element's atoms differ by 0.05 e or more.", "A Bader charge is not an oxidation state: in a salt it's usually smaller, and in an alloy it also counts how the atoms share the space.", "Our own script averages the atoms' charges, and gives any maximum of the density on a bond between two like atoms of a non-metal or metalloid to those atoms.", "Electrons between the atoms, as in an electride, count as an atom's unless the density has a maximum there.", "The values leave out spin–orbit coupling."], "values": {"mean_charges_e": {"Y": 1.81, "Pt": -1.09, "Cu": 0.02}, "charges_of_unlike_sites_e": {"Y1": 1.75, "Y2": 1.83, "Pt1": -0.84, "Pt2": -1.15}, "mean_basin_volumes_Å3": {"Y": 14.1, "Pt": 22.7, "Cu": 11.6}}, "structure": {"cell": {"a": 9.548, "c": 3.927}, "sites": [["Y", "2a", 0, 0, 0], ["Y", "4g", 0.1754, 0.6754, 0], ["Pt", "2c", 0, 0.5, 0.5], ["Pt", "8j", 0.0719, 0.215, 0.5], ["Cu", "4g", 0.3814, 0.8814, 0]], "relaxed_in": "r²SCAN", "starting_structure": "a calculated one from the Alexandria database"}, "ground_state": {"method": "r²SCAN", "program": "our DFT code", "energy_above_hull_meV_per_atom": 24, "magnetic_order": "none"}, "run_times": {"this_property": ["Our DFT code, r²SCAN single point with Bader charges (20 atoms, 252 k-points): 22 s on 16 vCPUs (AMD EPYC)."]}}